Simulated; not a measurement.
{"formula": "YAl7N8", "space_group": "Cm", "property": "point defect", "of": {"defect": "Mn on Y's site"}, "method": {"name": "HSE06 supercell at one k-point, with the atoms held where r²SCAN left them after a search in PBEsol, and corrected for its size", "program": "VASP 6.6.1, with our DFT code for the band gap and the permittivities, and pydefect 0.10.1 for the correction", "known_error": "Twelve levels of V to Ni in five semiconductors, none an oxide or halide, lay 0.2 eV too near the valence band on average and up to 0.75."}, "notes": ["Charges from +4 to −2 were calculated, in a supercell of 64 atoms whose images lie 9.8 Å apart. There, at one mean-value k-point, away from Γ, VASP relaxed 37 defect structures with PBEsol, and then, with r²SCAN, the best at each charge that the defect held. A relaxation stops, often at its first step in the second functional, once it is predicted to gain under 4 meV more in the first or 8 meV in the second, and that gain is counted. One that runs out of steps may have up to 50 meV left. The size correction (after Kumagai and Oba) uses a static permittivity of 8.8 to 10.2 by axis.", "Where Mn has a partly filled d or f shell, its levels are less sure, since its structures and spins are r²SCAN's, and a hybrid too can misplace such a shell.", "The remaining notes are on the crystal's structure and ground state.", "The gap in r²SCAN is typically 20 to 30% too narrow, by our tests."], "caution": "Some of these results are doubtful; see the notes after them.", "values": {"host_band_gap_eV": 4.53, "stable_charges": [2, 1, 0, -1], "transition_levels": [{"charges": "+2/+1", "above_valence_band_eV": 0.74, "below_conduction_band_eV": 3.79}, {"charges": "+1/0", "above_valence_band_eV": 1.4, "below_conduction_band_eV": 3.13}, {"charges": "0/-1", "above_valence_band_eV": 2.12, "below_conduction_band_eV": 2.41}]}, "structure": {"cell": {"a": 10.182, "b": 6.377, "c": 7.505, "beta": 132.21}, "sites": [["Y", "2a", 0, 0, 0], ["Al", "2a", 0.0957, 0, 0.6747], ["Al", "2a", 0.5066, 0, 0.017], ["Al", "2a", 0.5782, 0, 0.6701], ["Al", "4b", 0.2526, 0.2555, 0.5069], ["Al", "4b", 0.3453, 0.2474, 0.1841], ["N", "2a", 0.219, 0, 0.0078], ["N", "2a", 0.285, 0, 0.6752], ["N", "2a", 0.7011, 0, 0.0124], ["N", "2a", 0.7467, 0, 0.6391], ["N", "4b", 0.0348, 0.2706, 0.1953], ["N", "4b", 0.4445, 0.2547, 0.5126]], "relaxed_in": "r²SCAN", "starting_structure": "an ordered model of a disordered alloy, made by putting other elements into a structure from the Materials Project or the Crystallography Open Database and relaxing it with the learned potential PET-OMat"}, "ground_state": {"method": "r²SCAN", "program": "our DFT code", "energy_above_hull_meV_per_atom": 152, "magnetic_order": "none"}, "notes_on_the_results": {"notes": ["VASP then ran HSE06 on four of the defect's structures and on the perfect cell, with the atoms held. Those are the states that were stable in r²SCAN or might become so, and the hybrid hasn't tested any other charge. The valence-band top is the perfect cell's highest level, moved by r²SCAN's step from its k-point to the true top, and the gap of 4.5 eV is HSE06's by our DFT code.", "As the Fermi level rises through the gap, the defect's charge goes from +2 to +1, then 0, then −1. (+2/+1) lies 0.74 eV above the valence-band top and 3.79 eV below the conduction-band bottom. (+1/0) lies 1.40 eV above the valence-band top and 3.13 eV below the conduction-band bottom. (0/−1) lies 2.12 eV above the valence-band top and 2.41 eV below the conduction-band bottom.", "Counting from the valence-band top, the study from r²SCAN's energies, in the same gap, has (+2/+1) at 1.27 eV; (+1/0) at 1.92 eV; (0/−1) at 2.55 eV.", "At a charge of +2, with two unpaired electrons and 85% of the atoms' spin on one Mn, it has 4 N at 1.81 Å, where Y had 4 N at 2.13 to 2.19 Å. At a charge of +1, with three unpaired electrons and 89% of the atoms' spin on one Mn, it has 4 N at 1.87 to 1.92 Å, where Y had 4 N at 2.13 to 2.19 Å. At a charge of 0, with four unpaired electrons and 96% of the atoms' spin on one Mn, it has 4 N at 1.91 to 1.99 Å, where Y had 4 N at 2.13 to 2.19 Å. At a charge of −1, with five unpaired electrons and 96% of the atoms' spin on one Mn, it has 4 N at 2.05 Å, where Y had 4 N at 2.13 to 2.19 Å.", "Places off the site weren't searched at a charge of +4, and so small an ion may lie lower at one. Only the nearest neighbours are listed, so longer bonds may be left out.", "HSE06 often makes so wide a gap too narrow, by a few tenths of an eV or, in the widest, by over 2 eV, so levels may lie further from one edge or both than is given, and one just inside the true gap may be missed."]}, "run_times": {"this_property": ["Our DFT code, r²SCAN single point (16 atoms, 45 k-points): 6 s on 4 vCPUs (AMD EPYC).", "Our DFT code, HSE06 single point with band energies (16 atoms, 3×3×3 k-mesh, bands at 1 k-point): 25 s on 16 vCPUs (AMD EPYC).", "Our DFT code, r²SCAN single point with band energies (16 atoms, 108 k-points, bands at 4 k-points): 12 s on 4 vCPUs (AMD EPYC).", "Our DFT code, r²SCAN DFPT Γ-point phonons, permittivity and Born charges with their ground state (16 atoms, 45 k-points, 45-point k-mesh for the density and further k-points of its own for the field's response): 26 s on 16 vCPUs (AMD EPYC).", "pydefect, finite-size charge corrections, 38 runs: 2 to 3 s each on 4 vCPUs (AMD EPYC), summing to 80 s.", "Its runs, timed or not, include those on the perfect crystal, and the semilocal search for the defect's structures."]}}